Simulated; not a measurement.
{"formula": "Ta2WRh", "space_group": "P4/mmm", "property": "plasma frequency and Fermi velocity", "method": {"name": "r²SCAN", "program": "The DFT code and BoltzTraP2 26.3.1", "known_error": "In our tests on 28 metals, its plasma frequencies missed the measured ones by 13% in the median and were mostly too high, most of all in the magnets Fe and FeSn, at 1.7 and 2.6 times the measured."}, "notes": ["BoltzTraP2 interpolated the bands from 294 irreducible k-points. The sums over the Fermi surface are at 300 K, without spin–orbit coupling. The plasma frequency is Drude's, unscreened. All electrons are taken to have one mean free path λ, which isn't calculated. Correlations that make electrons heavier are left out."], "structure": {"cell": {"a": 4.471, "c": 3.267}, "sites": [["Ta", "2e", 0, 0.5, 0.5], ["W", "1a", 0, 0, 0], ["Rh", "1c", 0.5, 0.5, 0]], "relaxed_in": "r²SCAN", "starting_structure": "a calculated one from the Alexandria database"}, "values": {"plasma_frequency_eV": 5.13, "rms_fermi_velocity_1e5_m_per_s": 4.95, "resistivity_times_mean_free_path_1e-16_ohm_m2": 9.81, "lowest_plasma_frequency_eV": 4.97, "highest_plasma_frequency_eV": 5.45, "resistivity_times_mean_free_path_along_best_axis_1e-16_ohm_m2": 8.81, "resistivity_times_mean_free_path_along_worst_axis_1e-16_ohm_m2": 10.4}, "ground_state": {"method": "r²SCAN", "program": "dft", "energy_above_hull_meV_per_atom": 50, "magnetic_order": "none"}, "notes_on_the_results": {"notes": ["The plasma frequency is 4.97 eV in the ab plane and 5.45 along c, with a root mean square of 5.13. On their own k-mesh, these sums have 0.67 states per eV and atom at the Fermi level.", "The resistivity times λ is 10.4 × 10⁻¹⁶ Ω m² in the ab plane and 8.81 along c, with a harmonic mean of 9.81."]}, "run_times": {"this_property": ["r²SCAN single point with band energies, 3 runs (4 atoms, 686 k-points): from 11 s (bands at 120 k-points) to 22 s (bands at 320 k-points) on 4 vCPUs (Intel Xeon), summing to 45 s.", "BoltzTraP2, band interpolation and Boltzmann transport, 2 runs (4 atoms, 6 bands): 7 s (120 irreducible k-points) and 7 s (294 irreducible k-points) on 4 vCPUs (AMD EPYC).", "Together these used 3.9 vCPU-minutes."]}}